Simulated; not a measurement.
{"subject": "A step of wet etching: the Si–Si bond of Si(NH₂)₃–SiH₃, attacked in water by F⁻, with 3 further water molecules", "context": "The cluster is a free molecule that stands for one site of silicon-rich nitride, with no lattice to hold it. The etchant is met in ammonium fluoride and buffered HF. Clusters and etchants are crossed systematically, so this needn't be a workable etch, and one step's rate isn't a film's etch rate.", "cluster_smiles": "N[Si:1](N)(N)[SiH3:2]", "etchant_smiles": "[F-:3]", "numbered_atoms": "1 is the centre, 2 leaves it, and 3 or an atom like it attacks. Protons on N, O, S and halogens are free to move, so the names are of the starting forms.", "total_charge": -1, "method": {"search": "A learned potential (OrbMol-v2), with a correction for the solvent that we fitted to DFT, searched at random for the complexes, intermediates and saddles, with protons passing directly or by way of the other molecules. It kept only paths on which the named etchant breaks the named bond, though a water may bind the centre too, and which leave the cluster's other bonds whole. So an attack by another of the molecules, on another bond or on a capping group may be faster. Most of that search ran on a quicker network that we taught to copy the potential, which then refined the lowest. All structures are closed shells, so no path by way of radicals, or of the solid's own electrons and holes, was searched.", "structures_and_vibrations": "B3LYP-D4 in PySCF, in a C-PCM continuum of water with SMD's radii (but at least 2 Å for metals), then converged the lowest candidates, followed each saddle downhill to both its ends by relaxations in short steps, and gave the vibrations, by differences of its forces. Its basis is def2-SVP on H to F, and def2-TZVP on heavier atoms without the main groups' f functions, with diffuse functions on N, chalcogens and halogens. Every structure, vibration and energy here is from DFT or beyond. ", "energies": "Final energies are single points by PySCF, in the def2-TZVPD basis with density fitting, in SMD's continuum of water at 25 °C, with SMD18's radii for Br and I and at least 2 Å for each metal. Elements past Kr have def2's scalar-relativistic core potentials, and there is no other relativity, no spin–orbit coupling and no counterpoise correction. The second continuum is C-PCM, with 1.2 times the van der Waals radii (1.32 Å for H, and at least 2.4 Å for metals) and no surface tensions. The values in a vacuum are on the same structures. There most ions with two or more negative charges don't bind their last electrons, which only the basis holds in. CCSD(T) is a composite estimate of its basis limit in a vacuum, with ωB97M-V's solvation energy added: Hartree–Fock in quadruple zeta, MP2's correlation extrapolated from triple and quadruple zeta (both by PySCF), and Psi4's DLPNO-CCSD(T) less its local MP2 in triple zeta, with its normal cut-offs, but for a tight one on pairs and looser ones on triples. The bases are jun-cc-pV(n+d)Z for H, B to F and Al to Cl, cc-pwCVnZ for the d block, and aug-cc-pwCVnZ less its highest diffuse shell for the heavier p block, with core potentials from Cu on. The d block's outer cores and the heavier p block's d shells are correlated, and other cores are frozen. On 14 small reactions of ours, the local approximation was 0.014 eV (0.6% of their mean size) from canonical CCSD(T) on average, and at most 0.04 eV (3%), and bound every complex a little too weakly.", "charges_and_bond_orders": "Charges, Wiberg's bond orders (both in intrinsic atomic orbitals) and frontier levels are ωB97M-V's in SMD. Atoms are numbered by their lines in that point's own structure, and angles are in degrees.", "free_energies": "A free energy adds to each method's energy the zero-point and thermal terms of a rigid rotor and harmonic oscillator, with Grimme's free-rotor entropy for soft modes, at 1 mol/L. Each state is the lowest arrangement that was found for it, with no symmetry number or entropy of conformers, so values are for one bond. Changes of conformer and of hydrogen bonds, the moves of protons away from an intermediate's centre or within the reactants' and products' complexes, and a metal's uptake of water are all taken to be fast.", "barriers_and_rates": "The barrier is the largest rise in free energy along the path, from the separate reactants, their complex, or any intermediate that is reached before that rise's top. B3LYP-D4, with estimated thermal terms, judges which minima off the path are so reached. But where such a minimum seemed deep enough to raise the barrier, and its way in lay within about 30 kJ/mol of that top, ωB97M-V at 25 °C settles it for all methods. Every method's barrier is along the path that is lowest by ωB97M-V, which needn't be its own lowest. Rates are Eyring's, with no tunnelling or recrossing. The continuum is that of pure water at 25 °C at every temperature, which is a rough stand-in for a hot or concentrated bath, and its own entropy is counted in the energy. Bringing molecules together costs a gas's entropy here, so a barrier from the separate reactants probably grows too fast with temperature, by roughly 15 kJ/mol in 100 K, and these rates give no reliable activation energy."}, "known_errors": "These calculations missed their check against measurements, in every method. On 31 measured rates of molecules in water, ωB97M-V's barriers are 13 kJ/mol (17%) off on average, which is over a hundredfold in rate. It orders 49 of 53 clearly different pairs of molecules' rates rightly, but its differences are about as far off as the measured ones are large. Against 19 etch rates of Si, Ge and their compounds, each taken as one site's barrier, it's 27 kJ/mol (30%) off, and orders only 16 of 21 clear pairs rightly, so it doesn't predict selectivities. Its 22 activation energies are 30 kJ/mol (51%) too low on average. No molecule tested an oxidation, fluoride's attack on Si, or any bond of Si or Ge but Si–O, and nothing tested HfO₂, ZrO₂, a low-k film or any III–V compound but AlN. For Si–Si and Si–H bonds, ωB97M-V's barriers are 4 kJ/mol (5%) off on average against five etch rates of silicon, in baths with no oxidant. In our own tests, three new searches in place of the one, with an earlier and less thorough way of following them up, moved 102 barriers by 4 kJ/mol (6%) on average, 13 of them by over 10, and by at most 26. Converging and vibrating the structures again in a triple-zeta basis on every atom moved 21 smaller cases' barriers by 1.2 kJ/mol (1.4%) on average, and by at most 4. The forces leave out the grid's response. Adding it, on a finer grid, moved 34 structures' free energies by 0.3 kJ/mol on average (0.4% of a typical barrier), and by at most 3.", "separate_reactants": {"about": "The zero of every level is the cluster alone at 1 mol/L, and the etchant together with its waters at 1 mol/L, each in the continuum.", "cluster": {"centre": "Si2", "centre's_charge": 1.4, "centre's_neighbours": [{"atoms": "Si2–Si5", "group": "SiH₃, which leaves", "length_ang": 2.356, "bond_order": 0.89, "charge": 0.28}, {"atoms": "Si2–N1", "group": "NH₂", "length_ang": 1.723, "bond_order": 0.83, "charge": -1.05, "hydrogen_bonds_accepted": 0, "angle_from_the_leaving_atom": 105}, {"atoms": "Si2–N3", "group": "NH₂", "length_ang": 1.723, "bond_order": 0.83, "charge": -1.05, "hydrogen_bonds_accepted": 0, "angle_from_the_leaving_atom": 107}, {"atoms": "Si2–N4", "group": "NH₂", "length_ang": 1.727, "bond_order": 0.79, "charge": -1.05, "hydrogen_bonds_accepted": 0, "angle_from_the_leaving_atom": 116}], "highest_filled_eV": -9.046, "lowest_empty_eV": 1.002, "imaginary_modes_counted_as_real_per_cm": ["25i"]}, "etchant_with_its_waters": {"molecules": "F⁻ + 3 H₂O", "highest_filled_eV": -11.043, "imaginary_modes_counted_as_real_per_cm": ["44i"]}}, "mechanism": "associative: the centre takes a new group, and the bond breaks afterwards", "lowest_path_found": [{"point": "the reactants' complex", "molecules": "Si₂H₉N₃ + F⁻ + 3 H₂O", "free_energy_at_25_C_kJ_per_mol": {"ωB97M-V": 36.3, "PBE0-D3(BJ)": 28.1, "r²SCAN-D4": 25.1, "LC-ωPBE-D3(BJ)": 37.3, "CCSD(T)": 38.8, "ωB97M-V in C-PCM": 44.6}, "energy_without_thermal_terms_by_ωB97M-V_kJ_per_mol": -43.8, "centre": "Si2", "centre's_charge": 1.41, "centre's_neighbours": [{"atoms": "Si2–Si5", "group": "SiH₃, which leaves", "length_ang": 2.356, "bond_order": 0.89, "charge": 0.28}, {"atoms": "Si2–N1", "group": "NH₂", "length_ang": 1.735, "bond_order": 0.79, "charge": -1.01, "hydrogen_bonds_accepted": 1, "angle_from_the_leaving_atom": 111}, {"atoms": "Si2–N3", "group": "NH₂", "length_ang": 1.736, "bond_order": 0.79, "charge": -1.01, "hydrogen_bonds_accepted": 1, "angle_from_the_leaving_atom": 111}, {"atoms": "Si2–N4", "group": "NH₂", "length_ang": 1.735, "bond_order": 0.79, "charge": -1.01, "hydrogen_bonds_accepted": 1, "angle_from_the_leaving_atom": 111}]}, {"point": "saddle 1", "what": "Between the two ends of its descents, Si2–F6 forms.", "unstable_mode_per_cm": "101i", "that_mode_mostly_changes": ["Si2–F6"], "free_energy_at_25_C_kJ_per_mol": {"ωB97M-V": 59.6, "PBE0-D3(BJ)": 61.3, "r²SCAN-D4": 54.3, "LC-ωPBE-D3(BJ)": 65.0, "CCSD(T)": 66.4, "ωB97M-V in C-PCM": 62.0}, "energy_without_thermal_terms_by_ωB97M-V_kJ_per_mol": -17.5, "centre": "Si2", "centre's_charge": 1.39, "centre's_neighbours": [{"atoms": "Si2–Si5", "group": "SiH₃, which leaves", "length_ang": 2.337, "bond_order": 0.9, "charge": 0.31}, {"atoms": "Si2–N1", "group": "NH₂", "length_ang": 1.724, "bond_order": 0.83, "charge": -1.03, "hydrogen_bonds_accepted": 0, "angle_from_the_leaving_atom": 113}, {"atoms": "Si2–N3", "group": "NH₂", "length_ang": 1.756, "bond_order": 0.73, "charge": -1.0, "hydrogen_bonds_accepted": 1, "angle_from_the_leaving_atom": 115}, {"atoms": "Si2–N4", "group": "NH₂", "length_ang": 1.783, "bond_order": 0.7, "charge": -1.01, "hydrogen_bonds_accepted": 1, "angle_from_the_leaving_atom": 109}, {"atoms": "Si2–F6", "group": "F", "length_ang": 2.357, "bond_order": 0.15, "charge": -0.73, "hydrogen_bonds_accepted": 1, "angle_from_the_leaving_atom": 72}]}, {"point": "intermediate 1", "what": "an adduct", "molecules": "Si₂H₉N₃F⁻ + 3 H₂O", "free_energy_at_25_C_kJ_per_mol": {"ωB97M-V": 48.7, "PBE0-D3(BJ)": 45.6, "r²SCAN-D4": 37.7, "LC-ωPBE-D3(BJ)": 56.3, "CCSD(T)": 51.3, "ωB97M-V in C-PCM": 47.2}, "energy_without_thermal_terms_by_ωB97M-V_kJ_per_mol": -40.5, "centre": "Si2", "centre's_charge": 1.45, "centre's_neighbours": [{"atoms": "Si2–Si5", "group": "SiH₃, which leaves", "length_ang": 2.371, "bond_order": 0.85, "charge": 0.23}, {"atoms": "Si2–N1", "group": "NH₂", "length_ang": 1.769, "bond_order": 0.74, "charge": -0.99, "hydrogen_bonds_accepted": 1, "angle_from_the_leaving_atom": 118}, {"atoms": "Si2–N3", "group": "NH₂", "length_ang": 1.774, "bond_order": 0.73, "charge": -0.98, "hydrogen_bonds_accepted": 1, "angle_from_the_leaving_atom": 118}, {"atoms": "Si2–N4", "group": "NH₂", "length_ang": 1.85, "bond_order": 0.6, "charge": -1.01, "hydrogen_bonds_accepted": 1, "angle_from_the_leaving_atom": 99}, {"atoms": "Si2–F6", "group": "F", "length_ang": 1.821, "bond_order": 0.39, "charge": -0.69, "hydrogen_bonds_accepted": 0, "angle_from_the_leaving_atom": 84}]}, {"point": "saddle 2", "what": "Between the two ends of its descents, Si2–Si5 breaks.", "unstable_mode_per_cm": "112i", "that_mode_mostly_changes": ["Si2–Si5"], "free_energy_at_25_C_kJ_per_mol": {"ωB97M-V": 53.0, "PBE0-D3(BJ)": 57.5, "r²SCAN-D4": 55.8, "LC-ωPBE-D3(BJ)": 76.7, "CCSD(T)": 58.9, "ωB97M-V in C-PCM": 52.5}, "energy_without_thermal_terms_by_ωB97M-V_kJ_per_mol": -10.6, "centre": "Si2", "centre's_charge": 1.81, "centre's_neighbours": [{"atoms": "Si2–Si5", "group": "SiH₃, which leaves", "length_ang": 3.364, "bond_order": 0.17, "charge": -0.31}, {"atoms": "Si2–N1", "group": "NH₂", "length_ang": 1.736, "bond_order": 0.76, "charge": -1.01, "hydrogen_bonds_accepted": 1, "angle_from_the_leaving_atom": 81}, {"atoms": "Si2–N3", "group": "NH₂", "length_ang": 1.735, "bond_order": 0.76, "charge": -1.01, "hydrogen_bonds_accepted": 1, "angle_from_the_leaving_atom": 80}, {"atoms": "Si2–N4", "group": "NH₂", "length_ang": 1.726, "bond_order": 0.78, "charge": -1.02, "hydrogen_bonds_accepted": 1, "angle_from_the_leaving_atom": 81}, {"atoms": "Si2–F6", "group": "F", "length_ang": 1.649, "bond_order": 0.57, "charge": -0.61, "hydrogen_bonds_accepted": 0, "angle_from_the_leaving_atom": 178}]}, {"point": "intermediate 2", "what": "an intermediate with the bond broken and a new group on the centre", "molecules": "SiH₆N₃F + SiH₃⁻ + 3 H₂O", "free_energy_at_25_C_kJ_per_mol": {"ωB97M-V": 26.7, "PBE0-D3(BJ)": 32.8, "r²SCAN-D4": 28.0, "LC-ωPBE-D3(BJ)": 51.3, "CCSD(T)": 36.5, "ωB97M-V in C-PCM": 25.8}, "energy_without_thermal_terms_by_ωB97M-V_kJ_per_mol": -42.9, "centre": "Si2", "centre's_charge": 1.85, "centre's_neighbours": [{"atoms": "Si2–Si5", "group": "SiH₃, which leaves", "length_ang": 4.282, "bond_order": 0, "charge": -0.31}, {"atoms": "Si2–N1", "group": "NH₂", "length_ang": 1.709, "bond_order": 0.81, "charge": -1.03, "hydrogen_bonds_accepted": 1, "angle_from_the_leaving_atom": 158}, {"atoms": "Si2–N3", "group": "NH₂", "length_ang": 1.719, "bond_order": 0.78, "charge": -1.03, "hydrogen_bonds_accepted": 1, "angle_from_the_leaving_atom": 67}, {"atoms": "Si2–N4", "group": "NH₂", "length_ang": 1.696, "bond_order": 0.84, "charge": -1.05, "hydrogen_bonds_accepted": 0, "angle_from_the_leaving_atom": 59}, {"atoms": "Si2–F6", "group": "F", "length_ang": 1.635, "bond_order": 0.6, "charge": -0.6, "hydrogen_bonds_accepted": 0, "angle_from_the_leaving_atom": 90}]}, {"point": "saddle 3", "what": "Between the two ends of its descents, H21 moves from O8 to Si5.", "unstable_mode_per_cm": "1405i", "that_mode_mostly_changes": ["O8–H21", "Si5–H21"], "free_energy_at_25_C_kJ_per_mol": {"ωB97M-V": 53.4, "PBE0-D3(BJ)": 54.6, "r²SCAN-D4": 39.3, "LC-ωPBE-D3(BJ)": 73.0, "CCSD(T)": 64.3, "ωB97M-V in C-PCM": 53.1}, "energy_without_thermal_terms_by_ωB97M-V_kJ_per_mol": -6.4, "centre": "Si2", "centre's_charge": 1.85, "centre's_neighbours": [{"atoms": "Si2–Si5", "group": "SiH₃, which leaves", "length_ang": 4.729, "bond_order": 0, "charge": 0.06}, {"atoms": "Si2–N1", "group": "NH₂", "length_ang": 1.719, "bond_order": 0.78, "charge": -1.03, "hydrogen_bonds_accepted": 1, "angle_from_the_leaving_atom": 59}, {"atoms": "Si2–N3", "group": "NH₂", "length_ang": 1.712, "bond_order": 0.8, "charge": -1.03, "hydrogen_bonds_accepted": 1, "angle_from_the_leaving_atom": 115}, {"atoms": "Si2–N4", "group": "NH₂", "length_ang": 1.69, "bond_order": 0.86, "charge": -1.07, "hydrogen_bonds_accepted": 0, "angle_from_the_leaving_atom": 59}, {"atoms": "Si2–F6", "group": "F", "length_ang": 1.638, "bond_order": 0.59, "charge": -0.6, "hydrogen_bonds_accepted": 0, "angle_from_the_leaving_atom": 134}], "other_changing_bonds": [{"atoms": "Si5–H21", "length_ang": 1.787, "bond_order": 0.63}, {"atoms": "O8–H21", "length_ang": 1.314, "bond_order": 0.34}]}, {"point": "the products' complex", "molecules": "SiH₇N₃OF⁻ + SiH₄ + 2 H₂O", "free_energy_at_25_C_kJ_per_mol": {"ωB97M-V": -72.0, "PBE0-D3(BJ)": -47.1, "r²SCAN-D4": -71.3, "LC-ωPBE-D3(BJ)": -54.7, "CCSD(T)": -65.8, "ωB97M-V in C-PCM": -65.7}, "energy_without_thermal_terms_by_ωB97M-V_kJ_per_mol": -138.8, "centre": "Si2", "centre's_charge": 1.77, "centre's_neighbours": [{"atoms": "Si2–Si5", "group": "SiH₄, which leaves", "length_ang": 4.461, "bond_order": 0, "charge": 0.57}, {"atoms": "Si2–N1", "group": "NH₂", "length_ang": 1.753, "bond_order": 0.75, "charge": -1.06, "hydrogen_bonds_accepted": 0}, {"atoms": "Si2–N3", "group": "NH₂", "length_ang": 1.753, "bond_order": 0.74, "charge": -1.06, "hydrogen_bonds_accepted": 0}, {"atoms": "Si2–N4", "group": "NH₃", "length_ang": 2.126, "bond_order": 0.32, "charge": -0.77, "hydrogen_bonds_accepted": 0}, {"atoms": "Si2–F6", "group": "F", "length_ang": 1.74, "bond_order": 0.46, "charge": -0.67, "hydrogen_bonds_accepted": 0}, {"atoms": "Si2–O7", "group": "O", "length_ang": 1.621, "bond_order": 0.87, "charge": -1.08, "hydrogen_bonds_accepted": 2}], "imaginary_modes_counted_as_real_per_cm": ["75i"]}], "barrier": {"at_25_C_kJ_per_mol": {"ωB97M-V": 59.6, "PBE0-D3(BJ)": 61.3, "r²SCAN-D4": 55.8, "LC-ωPBE-D3(BJ)": 76.7, "CCSD(T)": 66.4, "ωB97M-V in C-PCM": 62.0}, "range_over_the_methods_kJ_per_mol": 20.9, "that_range_as_percent_of_ωB97M-V's_barrier": 35, "by_ωB97M-V_it_runs": "from the separate reactants to saddle 1", "its_parts_by_ωB97M-V_kJ_per_mol": {"energy_in_a_vacuum": -70.2, "the_continuum": 52.6, "zero_point_energy": 16.0, "thermal_enthalpy": -5.9, "minus_T_times_entropy": 67.0}, "the_same_rise_by_the_structures'_B3LYP-D4_kJ_per_mol": 66.9}, "rates": [{"celsius": 25, "barrier_by_ωB97M-V_kJ_per_mol": 59.6, "log10_of_the_rate_per_second_with_1_mol_per_L_of_etchant": {"ωB97M-V": 2.4, "PBE0-D3(BJ)": 2.0, "r²SCAN-D4": 3.0, "LC-ωPBE-D3(BJ)": -0.6, "CCSD(T)": 1.2, "ωB97M-V in C-PCM": 1.9}, "log10_of_the_dilute_rate_constant_from_the_separate_reactants_by_ωB97M-V_L_per_mol_s": 2.4}, {"celsius": 80, "barrier_by_ωB97M-V_kJ_per_mol": 71.4, "log10_of_the_rate_per_second_with_1_mol_per_L_of_etchant": {"ωB97M-V": 2.3, "PBE0-D3(BJ)": 2.0, "r²SCAN-D4": 3.1, "LC-ωPBE-D3(BJ)": 0.0, "CCSD(T)": 1.3, "ωB97M-V in C-PCM": 1.9}}], "net_reaction": {"about": "That bond's reaction with the neutral reagent, between separate molecules in the continuum with no explicit water, each at 1 mol/L but for water, which is pure. Against eight measured equilibria, ωB97M-V's net reactions are 28 kJ/mol (109%) too favourable for the four in which HF replaces a borate's OH, and 6 (47%) off on average for the rest. Against the NBS tables (Wagman et al., J. Phys. Chem. Ref. Data 11, Suppl. 2, 1982), ωB97M-V in SMD hydrates a lone HF 14 kJ/mol (43%) too weakly, and a water 4 kJ/mol (16%) too strongly, which by itself makes the side with HF too high.", "smiles": "F + N[Si](N)(N)[SiH3] >> N[Si](N)(N)F + [SiH4]", "free_energy_at_25_C_kJ_per_mol": {"ωB97M-V": -174.0, "PBE0-D3(BJ)": -150.6, "r²SCAN-D4": -168.6, "LC-ωPBE-D3(BJ)": -159.7, "CCSD(T)": -167.4, "ωB97M-V in C-PCM": -174.7}, "energy_without_thermal_terms_by_ωB97M-V_kJ_per_mol": -168.0}, "starts_in_the_search": 8740, "series": ["Si–SiH₃, with H or NH₂ on the centre, in which what changes is the number of NH₂ groups on the centre", "Si(NH₂)₃–SiH₃ with each etchant"], "structures_ang": {"the separate cluster": ["N -1.488 -0.746 0.813", "Si -0.305 0.210 0.003", "N 0.025 1.766 0.665", "N -0.851 0.567 -1.597", "Si 1.698 -1.021 0.151", "H -2.474 -0.488 0.800", "H -1.377 -1.754 0.900", "H -0.626 2.532 0.494", "H 0.435 1.847 1.593", "H -1.258 -0.184 -2.152", "H -0.305 1.189 -2.191", "H 2.717 -0.473 -0.790", "H 1.503 -2.456 -0.203", "H 2.305 -0.989 1.514"], "the reactants' complex": ["N 1.634 0.416 0.063", "Si 0.046 1.098 -0.090", "N -0.862 0.613 1.307", "N -0.701 0.372 -1.477", "Si 0.130 3.445 -0.289", "F -0.142 -3.524 0.279", "O -2.073 -2.102 -0.793", "O 0.058 -1.938 2.364", "O 1.753 -2.275 -1.042", "H 1.946 0.225 1.016", "H 2.393 0.878 -0.441", "H -1.843 0.383 1.140", "H -0.807 1.212 2.133", "H 1.043 -2.771 -0.553", "H -0.062 0.012 -2.188", "H 0.579 4.084 0.981", "H 1.077 3.869 -1.360", "H -1.206 4.013 -0.626", "H -1.358 -2.663 -0.388", "H -1.619 -1.256 -1.012", "H -1.442 0.898 -1.943", "H -0.013 -2.559 1.591", "H 1.705 -1.361 -0.677", "H -0.238 -1.069 2.004"], "saddle 1": ["N 0.958 1.025 0.322", "Si 0.104 -0.280 -0.413", "N -1.564 -0.587 0.044", "N -0.198 0.453 -2.010", "Si 1.422 -2.192 -0.671", "F 0.407 -1.228 1.724", "O -1.763 2.754 -1.579", "O -2.637 1.799 0.980", "O 2.595 -0.822 2.965", "H 0.738 1.977 0.039", "H 1.202 0.970 1.305", "H -1.675 -1.289 0.774", "H -2.202 -0.795 -0.726", "H 1.739 -0.990 2.461", "H 0.648 0.744 -2.503", "H 1.831 -2.430 -2.096", "H 0.721 -3.445 -0.263", "H 2.703 -2.136 0.089", "H -1.200 1.953 -1.773", "H -2.120 2.563 -0.687", "H -0.727 -0.135 -2.657", "H -2.040 2.131 1.667", "H 3.294 -0.959 2.310", "H -2.238 0.920 0.699"], "intermediate 1": ["N 1.626 0.025 -0.183", "Si 0.145 0.706 0.505", "N -1.438 0.520 -0.275", "N -0.125 -0.803 1.540", "Si 0.346 2.322 2.229", "F 0.397 2.123 -0.611", "O -1.456 -0.591 -2.808", "O 1.027 -1.735 -2.289", "O -0.295 -3.041 -0.054", "H 2.294 0.694 -0.559", "H 2.120 -0.660 0.388", "H -1.880 1.394 -0.558", "H -2.122 -0.048 0.224", "H 0.645 -0.982 2.189", "H -0.960 -0.736 2.126", "H 1.665 3.032 2.208", "H -0.673 3.416 2.126", "H 0.212 1.808 3.631", "H -1.442 0.166 -3.412", "H -1.431 -0.185 -1.886", "H 0.176 -1.378 -2.630", "H 1.270 -1.080 -1.574", "H 0.149 -2.740 -0.872", "H -0.253 -2.226 0.545"], "saddle 2": ["N 0.973 1.418 -0.278", "Si -0.473 0.554 0.140", "N -1.841 0.561 -0.926", "N -0.213 -0.878 1.068", "Si 0.661 -1.462 -2.303", "F -1.066 1.562 1.302", "O 2.089 -0.765 2.759", "O 2.910 1.724 1.725", "O -3.745 -1.254 0.125", "H 1.493 1.006 -1.053", "H 0.801 2.403 -0.500", "H -2.327 1.458 -0.998", "H -1.679 0.193 -1.863", "H -3.097 -0.603 -0.257", "H -0.955 -1.069 1.747", "H 0.854 -2.980 -2.332", "H 1.944 -1.113 -3.062", "H -0.274 -1.388 -3.515", "H 2.473 0.102 2.504", "H 1.289 -0.826 2.178", "H -0.044 -1.715 0.511", "H 2.620 2.462 2.282", "H -4.593 -1.023 -0.282", "H 2.200 1.635 1.028"], "intermediate 2": ["N -1.983 0.604 -1.950", "Si -1.616 0.359 -0.298", "N -1.090 -1.271 -0.150", "N -0.529 1.548 0.233", "Si 0.818 -0.270 3.168", "F -2.913 0.590 0.670", "O 0.657 0.466 -3.252", "O 3.000 0.025 0.648", "O 1.548 -1.337 -1.303", "H -2.365 1.509 -2.224", "H -2.465 -0.138 -2.459", "H -0.868 -1.580 0.799", "H -1.647 -1.992 -0.613", "H -0.443 1.728 1.232", "H 0.384 1.610 -0.213", "H 0.928 -0.674 4.640", "H -0.084 0.947 3.390", "H -0.313 -1.239 2.811", "H 1.077 -0.162 -2.620", "H -0.249 0.572 -2.885", "H 2.408 -0.049 1.460", "H 3.019 0.976 0.454", "H 2.086 -0.852 -0.633", "H 0.643 -1.372 -0.905"], "saddle 3": ["N -1.228 0.673 -1.478", "Si -1.845 0.775 0.123", "N -2.444 -0.777 0.527", "N -0.769 1.320 1.307", "Si 2.803 1.009 -0.717", "F -3.049 1.886 0.146", "O 0.242 -1.818 -1.768", "O 1.639 -0.416 1.777", "O -0.003 -2.357 0.986", "H -0.525 1.365 -1.740", "H -1.896 0.566 -2.243", "H -3.023 -0.868 1.362", "H -2.830 -1.354 -0.221", "H 0.055 0.764 1.559", "H -0.585 2.316 1.404", "H 1.780 1.777 -1.523", "H 3.860 2.068 -0.490", "H 3.457 0.163 -1.786", "H -0.235 -0.956 -1.714", "H 0.241 -2.122 -0.833", "H 2.173 0.170 0.729", "H 2.398 -0.642 2.337", "H 0.645 -1.669 1.325", "H -0.859 -1.874 0.932"], "the products' complex": ["N -1.887 -0.927 2.232", "Si -0.880 -0.869 0.799", "N -1.669 -1.058 -0.755", "N -1.502 1.160 0.664", "Si 1.271 0.873 -2.700", "F -0.602 -2.584 0.892", "O 0.664 -0.388 0.897", "O 2.572 -1.854 0.006", "O 1.606 1.957 1.305", "H -1.754 -1.726 2.848", "H 1.435 2.467 0.501", "H -1.438 -1.905 -1.271", "H -1.705 -0.273 -1.400", "H -2.515 1.278 0.593", "H -1.191 1.697 1.477", "H 2.446 0.972 -1.802", "H 0.911 -0.549 -2.904", "H 1.608 1.484 -4.011", "H 1.199 1.030 1.123", "H 2.647 -2.611 0.604", "H -1.087 1.614 -0.153", "H 0.125 1.604 -2.107", "H -2.041 -0.090 2.788", "H 1.787 -1.301 0.375"]}, "run_times": ["search by a learned potential (OrbMol-v2) plus a model of solvation (24 atoms): 677 s on 32 vCPUs (Intel Xeon).", "convergence of saddles, with the descents to their ends, by B3LYP-D4 in C-PCM water, in PySCF, 3 runs (24 atoms): 383 to 581 s each on 8 vCPUs (AMD EPYC, Intel Xeon).", "relaxation of the lowest candidates by B3LYP-D4 in C-PCM water, in PySCF, 5 runs (24 atoms): 143 to 484 s each on 8 vCPUs (AMD EPYC, Intel Xeon).", "vibrations by B3LYP-D4 in C-PCM water, in PySCF, 7 runs (24 atoms): 487 to 831 s each on 16 vCPUs (AMD EPYC, Intel Xeon).", "search by a learned potential (OrbMol-v2) plus a model of solvation, 3 runs (10 to 14 atoms): 30 to 170 s each on 16 vCPUs (AMD EPYC, Intel Xeon).", "relaxation of the lowest candidates by B3LYP-D4 in C-PCM water, in PySCF, 5 runs (2 to 14 atoms): 12 to 149 s each on 4 vCPUs (AMD EPYC, Intel Xeon).", "vibrations by B3LYP-D4 in C-PCM water, in PySCF, 5 runs (2 to 14 atoms): 7 to 216 s each on 4 vCPUs (AMD EPYC, Intel Xeon).", "search by a learned potential (OrbMol-v2) plus a model of solvation, 2 runs (2 to 5 atoms): 11 to 16 s each on 4 vCPUs (AMD EPYC).", "def2-TZVPD single points in PySCF, in four functionals in SMD water, and in ωB97M-V also in C-PCM and a vacuum, 12 runs (2 to 24 atoms): 11 to 628 s each on 4 vCPUs (AMD EPYC, Intel Xeon)."]}